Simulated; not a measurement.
{"formula": "NbMnCoRu", "space_group": "F-43m", "property": "optical response and colour of a metal", "method": {"name": "r²SCAN", "program": "dft", "known_error": "In our tests on 21 metals, its reflectance near 633 nm missed the measured one by 4 percentage points in the median, but by 19 to 28 in copper, TiN and AuAl₂, and in an earlier test by 38 in VN."}, "notes": ["The spectrum is that of independent particles, without local fields or spin–orbit coupling. The free electrons' damping isn't calculated, but taken as 0.1 eV. The transitions between bands are smeared by 0.1 eV, and their lifetimes, which would smooth peaks and dips, are left out.", "A reflectance is a flat surface's at normal incidence, and the colour is that of its mirror reflection in daylight. They and ε are means over polarisations. The film is free-standing and has that mean ε, and the sunlight is AM1.5G. The sphere is far smaller than the wavelength, and a value for a range is a mean over photon energy. The dip is the lowest clear local minimum from 390 to 750 nm, and its place is only rough.", "These are the figures of the magnetic order that is given, and can change much with that order. The plasma energy and colour can be far off if the moments are false.", "The lowest plasmon is taken as the first energy at which ε₁ rises through zero with an ε₂ under 2, or under 5 if that zero is sharp. The strongest peak of energy loss can lie far higher. Over 8 eV ε₁ often grazes zero, so the plasmon can be many eV wide, and another zero could have counted. Its energy hasn't been tested against measurement.", "The remaining notes are on the crystal's structure and ground state.", "r²SCAN puts the magnetic metals Cr, Fe and Co too low in energy beside many of their compounds, so one that has been made can seem unstable, most of all where that element is among its competing phases.", "r²SCAN can give a metal moments that are too large, or that the real one lacks, and can choose the wrong order."], "values": {"unscreened_plasma_energy_of_free_electrons_eV": 2.73, "lowest_plasmon_eV": 9.72, "interband_onset_eV": null, "reflectance_percent": {"450 nm": 62, "550 nm": 55, "633 nm": 57, "650 nm": 58}, "permittivity_at_633_nm": {"ε1": 12, "ε2": 31}, "dip_in_reflectance": {"wavelength_nm": 580, "reflectance_percent": 54}, "interband_ε2": {"0.5 eV": 76, "0.75 eV": 39, "1 eV": 34, "1.25 eV": 25, "1.5 eV": 25, "2 eV": 29, "3 eV": 31, "5 eV": 12}, "colour_CIELAB": {"L*": 79, "a*": 1, "b*": -5, "C*": 5}, "sunlight_absorbed_by_an_opaque_piece_percent": 43, "daylight_through_a_10_nm_film_percent": 14, "absorption_of_a_small_sphere_in_water_um2_per_um3": {"400 to 700 nm": 6.8, "700 to 1350 nm": 3.4}, "mean_interband_ε2_from_800_to_2500_nm": 36}, "structure": {"cell": {"a": 6.093}, "sites": [["Nb", "4a", 0, 0, 0], ["Mn", "4b", 0.5, 0.5, 0.5], ["Co", "4c", 0.25, 0.25, 0.25], ["Ru", "4d", 0.75, 0.75, 0.75]], "relaxed_in": "r²SCAN", "starting_structure": "a calculated one from the Alexandria database"}, "ground_state": {"method": "r²SCAN", "program": "dft", "energy_above_hull_meV_per_atom": 28, "magnetic_order": "ferromagnetic"}, "notes_on_the_results": {"notes": ["The mean ε₁ first rises through zero at 0.25 eV, but with an ε₂ of 106 that is too damped to count as a plasmon. The lowest zero that is sharp, or has little loss, is the plasmon at 9.72 eV.", "Up to 8 eV, the mean ε₂ of the transitions between bands has a local peak of 38 at 2.7 eV. It is already over 1 at 0.3 eV, the lowest energy that is looked at, so no onset is given. A clear window, in which it stays under 1 just above the plasmon, is looked for only where the plasmon lies under 5 eV.", "The absorption of a small sphere of it in water has no strong, clear peak between 0.5 and 5 eV, but rises to 41 μm² per μm³ by 5 eV. The sphere's plasmon needs ε₁ near −3.5 and a small ε₂."]}, "run_times": {"this_property": ["r²SCAN single point with independent-particle optics (4 atoms, 16×16×16 k-mesh, 73 bands, k·p interpolation between the k-points, spin-polarised): 1.9 min on 4 vCPUs (AMD EPYC)."]}}